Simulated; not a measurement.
{"formula": "K2LiBO3", "space_group": "C2", "property": "band gap", "method": {"name": "HSE06, without phonons or spin–orbit coupling, but for the values that name the coupling", "program": "dft"}, "notes": ["HSE06's band edges were sought on its k-mesh, at points where the ground state's bands lie at or near their edges, and where its own levels pointed to a narrower gap. So a place that symmetry doesn't fix is usually taken from those bands, and is only rough.", "Coordinates of k are in the reciprocal axes of the conventional cell."], "structure": {"cell": {"a": 8.718, "b": 6.062, "c": 7.329, "beta": 102.9}, "sites": [["K", "2a", 0, 0, 0], ["K", "2b", 0, 0.1625, 0.5], ["K", "4c", 0.1741, 0.6646, 0.6764], ["Li", "4c", 0.1354, 0.4066, 0.9687], ["B", "4c", 0.1477, 0.6389, 0.2166], ["O", "4c", 0.0674, 0.4374, 0.2116], ["O", "4c", 0.13, 0.8072, 0.3351], ["O", "4c", 0.2409, 0.6661, 0.0856]], "relaxed_in": "r²SCAN", "starting_structure": "a measured one from the Crystallography Open Database"}, "values": {"band_gap_eV": 5.52, "gap_type": "indirect, but nearly direct", "valence_top_at": "near k = (0.39, 0.02, −0.09)", "conduction_bottom_at": "Γ", "least_direct_gap_eV": 5.54, "least_direct_gap_at": "Γ", "band_gap_with_spin_orbit_eV": 5.52}, "ground_state": {"method": "r²SCAN", "program": "dft", "energy_above_hull_meV_per_atom": 0, "band_gap_eV": 4.48, "magnetic_order": "none"}, "notes_on_the_results": {"notes": ["At their nearest, the two edges' k-points lie 0.28 Å⁻¹ apart.", "Spin–orbit coupling doesn't change the gap in r²SCAN on this structure, and so is taken not to change HSE06's."], "on_the_method": {"known_error": "In our tests on crystals other than halides to which it gave 4 to 6 eV, HSE06 missed 14 measured band gaps by 0.4 eV on average, nearly always too narrow, and 28 edges of absorption by as much, either way."}}, "run_times": {"this_property": ["HSE06 single point with band energies (14 atoms, 30 k-points, bands at 5 k-points): 20 s on 16 vCPUs (AMD EPYC).", "r²SCAN+SOC single point with band energies (14 atoms, 48 k-points, with a search for the band edges over many further k-points): 30 s on 16 vCPUs (AMD EPYC).", "Together these used 13 vCPU-minutes.", "Of these, the runs added for a study of the band edges with spin–orbit coupling (methods run: r²SCAN+SOC) used 8.0 vCPU-minutes.", "A calculation may also rest on runs that weren't added for it."]}}